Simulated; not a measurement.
{"formula": "CaLa2Pd4Al3", "space_group": "P-4m2", "property": "electric field gradients and quadrupole couplings", "method": {"name": "r²SCAN", "program": "our DFT code", "known_error": "In our tests on 74 crystals, 83 quadrupole couplings of various elements lay typically 10% from the measured ones, and within 25% four times in five, though small ones can be far off."}, "notes": ["The gradients are for atoms at rest. Vzz is the tensor's principal value of largest size. A coupling is the size of eQVzz/h, for the isotope's tabulated quadrupole moment Q (Stone, IAEA, INDC(NDS)-0833, 2021). A site's number counts its element's sites in the structure's order."], "caution": "Some of these results are doubtful; see the notes after them.", "values": {"sites": {"Ca": {"Vzz_1e21_V_per_m2": 3.48, "asymmetry": 0.0, "isotope": "43Ca", "quadrupole_coupling_size_MHz": 3.44, "highest_NQR_line_MHz": 0.736}, "La": {"Vzz_1e21_V_per_m2": -5.89, "asymmetry": 0.83, "isotope": "139La", "quadrupole_coupling_size_MHz": 29.3, "highest_NQR_line_MHz": 5.82}, "Pd1": {"Vzz_1e21_V_per_m2": 5.5, "asymmetry": 0.0, "isotope": "105Pd", "quadrupole_coupling_size_MHz": 87.8, "highest_NQR_line_MHz": 26.4}, "Pd2": {"Vzz_1e21_V_per_m2": 2.23, "asymmetry": 0.0, "isotope": "105Pd", "quadrupole_coupling_size_MHz": 35.5, "highest_NQR_line_MHz": 10.7}, "Pd3": {"Vzz_1e21_V_per_m2": 13.5, "asymmetry": 0.12, "isotope": "105Pd", "quadrupole_coupling_size_MHz": 216, "highest_NQR_line_MHz": 64.6}, "Al1": {"Vzz_1e21_V_per_m2": -0.12, "asymmetry": 0.0, "Vzz_axis": "along c", "isotope": "27Al", "quadrupole_coupling_size_MHz": 0.418, "highest_NQR_line_MHz": 0.125}, "Al2": {"Vzz_1e21_V_per_m2": -0.4, "asymmetry": 0.21, "Vzz_axis": "along c (towards a neighbouring Pd)", "isotope": "27Al", "quadrupole_coupling_size_MHz": 1.41, "highest_NQR_line_MHz": 0.418}}}, "structure": {"cell": {"a": 4.445, "c": 10.766}, "sites": [["Ca", "1a", 0, 0, 0], ["La", "2g", 0, 0.5, 0.2709], ["Pd", "1c", 0.5, 0.5, 0.5], ["Pd", "1d", 0, 0, 0.5], ["Pd", "2g", 0, 0.5, 0.8462], ["Al", "1b", 0.5, 0.5, 0], ["Al", "2g", 0, 0.5, 0.6117]], "relaxed_in": "r²SCAN", "starting_structure": "a calculated one from the Alexandria database"}, "ground_state": {"method": "r²SCAN", "program": "our DFT code", "energy_above_hull_meV_per_atom": 77, "magnetic_order": "none"}, "notes_on_the_results": {"notes": ["At Al1, a coarser mesh of k-points changes the gradient by 10%.", "By Löwdin's projections, Al1's p orbital along the axis of Vzz holds 0.81 electrons, and the two across it 0.79 each on average; Al2's p orbital along the axis of Vzz holds 0.78 electrons, and the two across it 0.75 each on average. These counts move charge from anions to cations, so they compare only between sites with like neighbours, and to about 0.03 electron. In our tests an imbalance of under 0.2 electron followed the gradient poorly.", "The gradient at Pd1, Pd2 and Pd3 is what is left of large parts that cancel. In our repeats of gradients over 0.3 × 10²¹ V/m² that passed our other checks, our DFT code's and VASP's sizes differed by over a quarter at 3 of 36 sites of Pd and 12 of 55 of Pt.", "At Ca, La, Pd1, Pd2 and Pd3, a coarser mesh of k-points may change the gradient by up to a quarter, or by 0.04 × 10²¹ V/m² where it is small.", "Where the asymmetry is near 1, Vzz's sign and axis say little."]}, "run_times": {"this_property": ["Our DFT code, r²SCAN single point with electric field gradients (10 atoms, 1,960 k-points): 16 s on 16 vCPUs (AMD EPYC).", "Our DFT code, r²SCAN single point with electric field gradients (10 atoms, 864 k-points): 1.7 min on 4 vCPUs (Intel Xeon).", "Our DFT code, r²SCAN single point (10 atoms, 384 k-points): 62 s on 4 vCPUs (Intel Xeon).", "Together these used 15 vCPU-minutes."]}}